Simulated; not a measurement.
{"formula": "Ba2TiS4", "space_group": "P2_1/m", "property": "point defect", "of": {"defect": "S vacancy", "site": ["S", "4f", -0.0097, 0.0059, 0.7241]}, "method": {"name": "HSE06 supercell at one k-point, with the atoms held where r²SCAN+rVV10 left them after a search in PBEsol, and corrected for its size, with a higher spin's energy counted from its closed shell's by a second code", "program": "VASP 6.6.1, with our DFT code for the band gap and the permittivities, our DFT code for the energy of a higher spin against its closed shell, and pydefect 0.10.1 for the correction", "known_error": "Seven anion vacancies' levels were 0.5 eV from measured ones on average. None of those checks against measurement had a state whose energy was counted from its closed shell's by a second code, as one is here."}, "notes": ["The remaining notes are on the crystal's structure and ground state.", "The gap in r²SCAN+rVV10 is typically 20 to 30% too narrow, by our tests."], "caution": "Some of these results are doubtful; see the notes after them.", "structure": {"cell": {"a": 6.809, "b": 6.763, "c": 8.972, "beta": 109.54}, "sites": [["Ba", "2e", 0.2054, 0.25, 0.0388], ["Ba", "2e", 0.299, 0.25, 0.5794], ["Ti", "2e", 0.791, 0.25, 0.2116], ["S", "2e", 0.5777, 0.25, 0.3582], ["S", "2e", 0.63, 0.25, 0.9462], ["S", "4f", -0.0097, 0.0059, 0.7241]], "relaxed_in": "r²SCAN+rVV10", "starting_structure": "a calculated one from the Alexandria database"}, "values": {"host_band_gap_eV": 3.3, "stable_charges": [2, 1, 0], "further_charges_may_be_stable": true, "transition_levels": [{"charges": "+2/+1", "above_valence_band_eV": 1.51, "below_conduction_band_eV": 1.79}, {"charges": "+1/0", "above_valence_band_eV": 2.56, "below_conduction_band_eV": 0.74}]}, "ground_state": {"method": "r²SCAN+rVV10", "program": "our DFT code", "energy_above_hull_meV_per_atom": 0, "magnetic_order": "none"}, "notes_on_the_results": {"notes": ["Charges from +2 to 0 were calculated, in a supercell of 56 atoms whose images lie 11.5 Å apart. There, at one mean-value k-point, away from Γ, VASP relaxed eight defect structures with PBEsol, and then, with r²SCAN+rVV10, the best at each charge that the defect held. A relaxation stops, often at its first step in the second functional, once it is predicted to gain under 4 meV more in the first or 8 meV in the second, and that gain is counted. One that runs out of steps may have up to 50 meV left. The size correction (after Kumagai and Oba) uses a static permittivity of 9.8 to 15.8 by axis. Of three sites it is on the one that is lowest at a charge of +2, by 0.17 and 1.31 eV in PBEsol. Its other charges were started only there, and on another site its levels may differ.", "VASP then ran HSE06 on three of the defect's structures and on the perfect cell, with the atoms held. Those are the states that were stable in r²SCAN or might become so, and the hybrid hasn't tested any other charge. The valence-band top is the perfect cell's highest level, moved by r²SCAN's step from its k-point to the true top, and the gap of 3.3 eV is HSE06's by our DFT code.", "As the Fermi level rises through the gap, the defect's charge goes from +2 to +1, then 0. (+2/+1) lies 1.51 eV above the valence-band top and 1.79 eV below the conduction-band bottom. (+1/0) lies 2.56 eV above the valence-band top and 0.74 eV below the conduction-band bottom. No negative state was found to be stable in the gap.", "Counting from the valence-band top, the study from r²SCAN+rVV10's energies, in the same gap, has (+2/+1) at 1.52 eV; (+1/0) at 2.49 eV.", "At a charge of +2, one S atom nearby moves 1.8 Å, to lie between two empty sites, and then has 2 Ti at 2.39 to 2.42 Å and 2 Ba at 3.21 Å, while one other S atom moves 1.1 Å towards the site. At a charge of +1, with one unpaired electron and 85% of the atoms' spin on one Ti, its nearest Ti (at first 2.23 Å away) moves about 0.15 Å outwards. At a charge of 0, with two unpaired electrons and 72% of the atoms' spin on one Ti, its nearest Ti (at first 2.23 Å away) moves by under 0.05 Å on average.", "Where a closed shell's last filled and first empty orbitals lay close in energy and were at least partly localised, our DFT code relaxed it in r²SCAN+rVV10 both without spin and as a triplet. For the charge of 0, where they lay 0.70 eV apart, the triplet was then relaxed in VASP too, and there it lies 0.08 eV higher than the closed shell. So the spin at 0 is unsure in r²SCAN+rVV10. Our DFT code then ran HSE06 on both spins, each held at its own structure in r²SCAN+rVV10. The higher spin's energy is VASP's for the closed shell plus our DFT code's difference, and its atoms' spins are our DFT code's, by Hirshfeld's partition. In HSE06 the triplet at 0 is 0.04 eV lower than the closed shell, and takes its place. That is too near for HSE06 to settle the spin. No state with opposed spins and no net moment was sought.", "No run was made at a negative charge, since the search stops where PBEsol shows no level of the defect's own for more electrons, so such a state isn't ruled out.", "Each charge's spin was chosen at a k-point that splits degenerate levels, and in PBEsol unless another came close there or a triplet was run as above, so a higher one may be the true one. Only the nearest neighbours are listed, so longer bonds may be left out.", "HSE06 often makes so wide a gap too narrow, by a few tenths of an eV or, in the widest, by over 2 eV, so levels may lie further from one edge or both than is given, and one just inside the true gap may be missed.", "Another form of this crystal is 3 meV per atom lower, so this one may be unstable to a distortion that this supercell can't hold."]}, "run_times": {"this_property": ["Our DFT code, r²SCAN single point, 2 runs (14 atoms): 12 s (24 k-points) and 25 s (96 k-points) on 4 vCPUs (AMD EPYC).", "Our DFT code, r²SCAN single point with band energies, 3 runs (14 atoms, 24 k-points): from 9 s (bands at 50 k-points) to 17 s (bands at 86 k-points) on 16 vCPUs (AMD EPYC), summing to 36 s.", "Our DFT code, r²SCAN single point with band energies (14 atoms, 24 k-points, bands at 10 k-points): 15 s on 4 vCPUs (AMD EPYC).", "Our DFT code, HSE06 single point with band energies (14 atoms, 24 k-points, bands at 3 k-points): 2.7 min on 16 vCPUs (AMD EPYC).", "Our DFT code, r²SCAN single point with band energies (14 atoms, 72 k-points, bands at 4 k-points): 21 s on 4 vCPUs (Intel Xeon).", "Our DFT code, r²SCAN DFPT Γ-point phonons, permittivity and Born charges with their ground state (14 atoms, 40 k-points, further k-points of its own for the field's response): 42 s on 16 vCPUs (AMD EPYC).", "pydefect, finite-size charge corrections, 10 runs: 2 s each on 4 vCPUs, summing to 20 s.", "Our DFT code, r²SCAN+rVV10 relaxation of a supercell's atoms, to compare its spins, 2 runs (55 atoms, 1 k-point): 92 s (3 steps) and 8.0 min (spin-polarised, 5 steps) on 4 vCPUs (Intel Xeon).", "Our DFT code, HSE06 single point of a supercell, to compare its spins, 2 runs (55 atoms, 1 k-point): 51 s and 3.1 min (spin-polarised) on 4 vCPUs (Intel Xeon).", "Its runs, timed or not, include those on the perfect crystal, and the semilocal search for the defect's structures."]}}